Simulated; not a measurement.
{"film": "amorphous In–Ga–Zn oxide (In:Ga:Zn = 1:1:2)", "defect": "one H in an oxygen vacancy", "method": "Plane-wave PAW DFT in VASP 6.6.1, with the potentials In_d, Ga_d_GW, Zn, O and H, at 450 eV, in a periodic amorphous cell of about 72 metal atoms, made self-consistent at the one k-point (¼, ¼, ¼). Each run begins with a rough one in PBEsol, which in a charged cell gives a BRMIX warning, as it starts from neutral atoms. Every run is a single point at a structure that r²SCAN relaxed in our DFT code, in a cell that a learned potential had quenched. A defect's structure is a minimum from a search about one site. It needn't be the lowest there, nor its charge the stable one. The cell has one defect for about 100 O, and a uniform background cancels any charge. Its O are matched to the perfect film's by the least movement, which also names any vacant site, and a distance from the defect is from the nearest of that site and its H. r²SCAN and LAK are meta-GGAs, and HSE06 is a screened hybrid. A quadrupole coupling, as NMR sees it, is C_Q = eQV_zz/h, where V_zz is the largest principal value in size of the electric field gradient at the nucleus, with the atoms at rest and no spin. η is that tensor's asymmetry, from 0 to 1, and near 1 the sign of C_Q means little. Q is 2.85783 for ²H, −25.58 for ¹⁷O, 772 for ¹¹⁵In, 107 for ⁷¹Ga and 122 for ⁶⁷Zn, in mb (Pyykkö, Mol. Phys. 116, 1328, 2018), the last good to 8%. The cores are frozen, so their polarisation is left out. The atoms described are any H, any hydroxyl's O, the nearest metal to any H on metal and, where electrons are trapped, the nearby metal or pair of metals whose spheres gain most s electrons in r²SCAN. Beside an H, those must also match the metals that hold the electrons in our DFT code. If that leaves no O or no metal, the most changed one is added, which is that within 4 Å whose 1s level the defect moves most, up or down. In, Ga and Zn count as bonded to O within 2.65, 2.35 and 2.5 Å, and to H within 2.45, 2.2 and 2.25, and H to O within 1.3.", "film's_making": "The film is modelled by 8 cubic, periodic and stoichiometric cells of 162 atoms, with no surface and no hydrogen of their own. A learned potential cooled each from a melt, at 30 K/ps from 1,900 to 700 K, at no pressure. Most compositions were cooled more slowly, but those like this one then tend to crystallise. r²SCAN relaxed the cells to zero pressure, though a cube keeps a shear stress of about 1 GPa, and aged them: it put a vacancy (neutral, and +2) or a proton at each O, or a hydride beside each metal atom, relaxed, undid that and relaxed again, and kept any form that was over 0.04 eV lower with no O–O or metal–metal bond. A wider search can still find lower ones. A sputtered or ALD film isn't made so, and its structure may differ.", "known_errors": "Against PySCF's r²SCAN with all electrons in 11 small molecules, the gradients at In, Ga and Zn were on average 10 to 12% too small with the usual potentials, and 2 to 4% with semicore ones, which free the next s and p shells. With either they were about 4% too small at O, and 3% too large at H. In four cells of amorphous InGaZnO₄, semicore potentials raised In's by 10%, Ga's by 9% and Zn's by 4%. No value here is corrected for that. In five defects' cells with the usual potentials, a cutoff of 600 eV or four k-points moved an element's in r²SCAN by under 1% on average. No larger cell was tried, and no second code has repeated a film.", "lab_check": "Against seven measured couplings of Zn, Ga and O in crystalline oxides and hydroxides, r²SCAN's median miss was 20%, which misses our bar of 15%, LAK's 20% and HSE06's 18%. r²SCAN's were 20 to 26% too small at three Ga, 43% at the one Zn, and up to 17% too large at three O. With semicore potentials, which we tried afterwards, its median miss was 18%. We found none at In or H, or in a film.", "series": "Quadrupole couplings: single H atoms in oxygen vacancies in amorphous In–Ga–Zn oxide (In:Ga:Zn = 1:1:2)", "cell": {"name": "cell 1, site 132", "atoms_with_no_defect": "In18 Ga18 Zn36 O90", "side_Å": 12.81, "film's_density_g/cm³": 5.67}, "charge": "+1", "hydrogen_is": "H on metal", "metals_about_the_vacant_site_in_the_perfect_film": "Ga2Zn", "atoms_within_4_Å_of_the_defect_or_described_below,_by_their_numbers_in_this_cell,_xyz_in_Å": "the vacant site: -0.17 -0.09 0.09; H 161: 0.00 0.00 0.00; Ga 18: 0.08 1.57 -0.34; Ga 22: 1.16 -1.39 -0.09; Zn 64: -1.87 -1.08 0.58; O 101: -0.45 -2.43 -0.03; O 95: -1.63 -0.10 2.24; O 151: 1.42 -1.52 1.79; O 141: 1.71 1.76 -1.22; O 158: 1.21 -1.52 -2.04; O 74: -2.94 0.21 -0.54; O 113: 0.07 2.63 1.11; O 127: 2.90 -0.58 -0.25; O 123: -1.06 2.31 -1.59; In 14: 0.39 -0.41 3.21; Zn 63: 2.44 0.10 -2.09; Zn 51: -2.55 -0.25 -2.29; In 3: -1.51 2.20 2.42; Zn 68: -2.85 2.24 -0.72; O 147: 0.02 1.52 3.75", "nuclei": [{"nucleus": "²H of atom 161", "is": "an H on metal", "neighbours_(and_how_many_O_each_metal_has)": "Ga at 1.60 Å (3 O), Ga at 1.82 Å (4 O), Zn at 2.24 Å (4 O); nearest O at 2.47 and 2.74 Å", "C_Q_MHz": {"r²SCAN": 0.083, "LAK": 0.085, "HSE06": 0.085}, "η": {"r²SCAN": 0.32, "LAK": 0.33, "HSE06": 0.33}}, {"nucleus": "¹⁷O of atom 101", "is": "the most changed O within 4 Å", "neighbours_(and_how_many_O_each_metal_has)": "Ga at 1.92 Å (4 O), Zn at 1.99 Å (4 O), Zn at 2.06 Å (4 O), In at 2.28 Å (6 O)", "from_the_defect_Å": 2.36, "in_the_perfect_film": "Ga at 1.88 Å (5 O), Zn at 1.92 Å (4 O), In at 2.10 Å (5 O)", "moved_from_there_Å": 0.39, "in_the_perfect_film_in_r²SCAN": {"C_Q_MHz": 3.03, "η": 0.49}, "C_Q_MHz": {"r²SCAN": 2.32, "LAK": 2.18, "HSE06": 2.43}, "η": {"r²SCAN": 0.25, "LAK": 0.31, "HSE06": 0.21}}, {"nucleus": "⁷¹Ga of atom 18", "is": "the nearest metal to an H on metal", "neighbours": "O at 1.80, 1.84 and 1.86 Å; H at 1.60 Å; nearest metal In at 2.83 Å", "from_the_defect_Å": 1.6, "in_the_perfect_film": "O at 1.79, 1.81, 1.86 and 1.87 Å; nearest metal In at 2.81 Å", "moved_from_there_Å": 0.09, "in_the_perfect_film_in_r²SCAN": {"C_Q_MHz": 15.8, "η": 0.55}, "C_Q_MHz": {"r²SCAN": 13.9, "LAK": 13.8, "HSE06": 14.5}, "η": {"r²SCAN": 0.34, "LAK": 0.35, "HSE06": 0.38}}], "other_atoms_within_4_Å": {"columns": "the atom (and its neighbours), its distance from the defect in Å, C_Q in MHz in the perfect film in r²SCAN, the same here in r²SCAN, LAK and HSE06, and η here in r²SCAN", "rows": ["Ga 22 (4 O and 1 H, was 5 O) 1.82 -11.8 40.6 40.9 42.2 0.15", "Zn 64 (4 O and 1 H, was 4 O) 2.03 22.1 14.4 14.7 14.6 0.43", "O 95 (In2Zn2) 2.60 -1.89 1.87 1.72 1.97 0.81", "O 151 (InGa2) 2.73 5.83 6.26 5.87 6.49 0.08", "O 141 (InGaZn2) 2.74 -2.87 -2.73 -2.62 -2.82 0.78", "O 158 (GaZn3) 2.82 2.41 2.50 2.43 2.53 0.76", "O 74 (InZn3) 2.85 -2.38 -1.84 -1.87 -1.84 0.90", "O 113 (InGaZn) 2.86 5.40 5.45 5.02 5.72 0.18", "O 127 (Ga2Zn) 2.97 4.76 4.72 4.42 4.86 0.71", "O 123 (InGaZn) 3.00 4.96 5.18 4.84 5.41 0.11", "In 14 (5 O) 3.18 -330 -320 -315 -337 0.47", "Zn 63 (4 O) 3.21 20.3 -21.7 -22.0 -22.5 0.95", "Zn 51 (3 O) 3.37 46.9 47.9 48.5 49.3 0.93", "In 3 (6 O) 3.53 173 176 174 186 0.08", "Zn 68 (4 O) 3.64 -10.7 12.3 12.6 12.8 0.82", "O 147 (In2Zn2) 4.00 -1.90 -1.97 -1.86 -2.08 0.82"]}, "run_times": ["r²SCAN ground state, with core levels and field gradients, in VASP, 2 runs (162 atoms): 581 to 825 s each on 16 vCPUs (AMD EPYC, Intel Xeon).", "LAK ground state, with core levels and field gradients, in VASP (162 atoms): 942 s on 16 vCPUs (Intel Xeon).", "HSE06 ground state, with core levels and field gradients, in VASP (162 atoms): 2,573 s on 16 vCPUs (Intel Xeon)."]}